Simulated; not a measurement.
{"formula": "Ti3ZnGa2", "space_group": "P4/mmm", "property": "magnetic moments under pressure", "method": {"name": "r²SCAN, from cells of slightly less and more volume with the shape and atoms relaxed, at 0 K", "program": "dft", "known_error": "In our tests of r²SCAN on three strongly magnetic metals, the net moment's fall with pressure was within 12% of the measured one in two of them, but three times too small in YFe₂, and in 29 crystals whose d ln m/d ln V was 1 or more, another meta-GGA found no magnetic order in half, and typically differed by a factor of two in the rest."}, "notes": ["The remaining notes are on the crystal's structure and ground state.", "r²SCAN can give a metal moments that are too large, or that the real one lacks, and can choose the wrong order."], "caution": "The crystal's structure or ground state is in some doubt; see the notes after the results.", "values": {"log_moment_slope_with_log_volume": 0.94, "hydrostatic_bulk_modulus_GPa": 121}, "structure": {"cell": {"a": 2.799, "c": 11.864}, "sites": [["Ti", "1a", 0, 0, 0], ["Ti", "2g", 0, 0, 0.3342], ["Zn", "1d", 0.5, 0.5, 0.5], ["Ga", "2h", 0.5, 0.5, 0.1662]], "relaxed_in": "r²SCAN", "starting_structure": "a calculated one from the Alexandria database"}, "ground_state": {"method": "r²SCAN", "program": "dft", "energy_above_hull_meV_per_atom": 24, "magnetic_order": "antiferromagnetic", "kind_of_order_is_decided_in_this_method": false}, "notes_on_the_results": {"notes": ["With 2% less and more volume (steps of 0.02 in ln V), and the shape and atoms relaxed, in the same magnetic order, the pressure changes by +2.53 and −2.32 GPa, which is a bulk modulus of 121 GPa. Each 1% of volume changes a by 0.33% and c by 0.34%.", "The integral of the spin density's size, which is 0.38 μB per atom, changes by −1.84% when squeezed and by +1.94% when stretched, so d ln m/d ln V is 0.94.", "The remaining notes are on the crystal's structure and ground state.", "The magnetic order is undecided, since the lowest states are too close to rank with confidence."]}, "run_times": {"this_property": ["r²SCAN relaxation in a fixed cell, 7 runs (12 atoms, 676 k-points, spin-polarised): from 20 s (2 steps) to 40 s (3 steps) on 16 vCPUs, summing to 3.2 min."]}}